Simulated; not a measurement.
{"formula": "Sr4BiSbO", "space_group": "I4mm", "property": "large polarons", "method": {"name": "r²SCAN+rVV10, by Fröhlich's model and Feynman's solution of it, from the band masses, the Born charges and the vibrations at Γ, with the response to a field in r²SCAN", "program": "dft", "known_error": "In our tests on six simple semiconductors and halides, the electrons' coupling lay within 20% of the value that follows from measurements in five (listed by Devreese, arXiv:cond-mat/0004497) and was half of it in CuCl (whose measured phonon we took from memory), and holes, edges of d or f bands and compounds of Pb, Bi or Po weren't tested."}, "notes": ["Spin–orbit coupling is left out. Where an edge is made of the levels of Bi or Sb, other than s levels, it can change that carrier's mass severalfold, and the other values change with the mass.", "Masses are in electron masses, at the polar phonons' energy from each band edge, and α is the Fröhlich coupling. The model leaves out short-range forces, which can trap a carrier whatever its α.", "Here k is in the reciprocal vectors of the cell that is given.", "The remaining notes are on the crystal's structure and ground state.", "Without spin–orbit coupling, the gap in r²SCAN+rVV10 of a compound of Pb, Bi or Po can be far wider than the real one, as it is in PbTe and Bi₂Te₃.", "With spin–orbit coupling a gap in r²SCAN+rVV10 is usually too narrow, so it needn't be nearer the real one than the gap without."], "caution": "Some of these results are doubtful; see the notes after them.", "values": {"electron_frohlich_coupling": 0.96, "electron_polaron_binding_meV": 23, "electron_polaron_mass_m_e": 0.29, "hole_frohlich_coupling": 1.24, "hole_polaron_binding_meV": 29, "hole_polaron_mass_m_e": 0.53, "mean_longitudinal_polar_phonon_meV": 23}, "structure": {"cell": {"a": 4.967, "c": 17.503}, "sites": [["Sr", "2a", 0, 0, 0], ["Sr", "2a", 0, 0, 0.3391], ["Sr", "4b", 0, 0.5, 0.1612], ["Bi", "2a", 0, 0, 0.8021], ["Sb", "2a", 0, 0, 0.5263], ["O", "2a", 0, 0, 0.1493]], "relaxed_in": "r²SCAN+rVV10", "starting_structure": "a calculated one, made by putting other elements into a structure from the Materials Project or the Crystallography Open Database and relaxing it with the learned potential PET-OMat"}, "ground_state": {"method": "r²SCAN+rVV10", "program": "dft", "energy_above_hull_meV_per_atom": 0, "magnetic_order": "none"}, "notes_on_the_results": {"notes": ["ε∞ is 7.61 and ε₀ is 17.6, and 1/ε∞ − 1/ε₀, as a mean over directions, is 0.0747. The longitudinal polar modes that screen most lie between 14 and 41 meV.", "Electrons, at the zone-boundary point k = (0, 0, 1): the conductivity mass is 0.24, and α uses ⟨√m⟩² = 0.26. Summed over the polar modes, α is 0.96, and with a mean phonon of 23 meV the length √(ħ/2mω) is 24.8 Å. The polaron is bound by 22.7 meV, and its mass is 0.29. With the band's anisotropy, the coupling is taken to add to the polaron's mass as α = 1.09 would in a round band. By direction and band, the masses run from about 0.17 to 0.83 or more, so one mass stands for them only roughly.", "Holes, at Γ: the conductivity mass is 0.40, and α uses ⟨√m⟩² = 0.44, over 2 bands. Summed over the polar modes, α is 1.24, and with a mean phonon of 23 meV the length √(ħ/2mω) is 19.3 Å. The polaron is bound by 29.4 meV, and its mass is 0.53. With the band's anisotropy, the coupling is taken to add to the polaron's mass as α = 1.52 would in a round band. By direction and band, the masses run from about 0.12 to 2.1 or more, so one mass stands for them only roughly.", "With so narrow a calculated gap, ε∞ and a light band's mass can be far off, and the polarons' values with them."]}, "run_times": {"this_property": ["r²SCAN+rVV10 finite-difference Γ-point phonons with their ground state (7 atoms, 100 k-points): 49 s on 16 vCPUs (AMD EPYC).", "r²SCAN DFPT permittivity and Born charges with their ground state (7 atoms, 100 k-points, 600-point k-mesh for the density and further k-points of its own for the field's response): 56 s on 16 vCPUs (AMD EPYC).", "r²SCAN+rVV10 single point with band energies, 2 runs (7 atoms, 75 k-points, bands at 49 k-points): 17 to 19 s each on 4 vCPUs (AMD EPYC).", "Together these used 30 vCPU-minutes."]}}